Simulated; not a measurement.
{"formula": "BaSrZnP2", "space_group": "Cmc2_1", "property": "effective masses", "method": {"name": "r²SCAN+rVV10 without spin–orbit coupling or phonons, as the bare bands' conductivity masses, averaged over each edge's carriers at 300 K", "program": "The DFT code and BoltzTraP2 26.3.1", "known_error": "In our tests against HSE06 with spin–orbit coupling, r²SCAN's mean masses were 8% off for the electrons of 12 semiconductors and 13% off for the holes of nine, which were mostly too light."}, "notes": ["A carrier's mass is the harmonic mean over directions.", "The distance to the next band is the least at one k-point, among the states within 0.1 eV of the edge.", "Coordinates of k are in the reciprocal axes of the conventional cell."], "caution": "The crystal's structure or ground state is in some doubt; see the notes after the results.", "values": {"electron_mass_mₑ": 0.37, "electron_masses_by_direction_mₑ": {"along a": 0.17, "along c": 0.71, "along b": 1.1}, "electron_density_of_states_mass_mₑ": 0.49, "effective_density_of_conduction_states_at_300_K_per_cm3": 8.7e+18, "conduction_bottom_at": "zone-boundary point k = (0, 1, 0)", "distance_to_the_next_conduction_band_eV": 0.86, "hole_mass_mₑ": 0.49, "hole_masses_by_direction_mₑ": {"along a": 0.25, "along b": 0.78, "along c": 1.2}, "hole_density_of_states_mass_mₑ": 0.57, "effective_density_of_valence_states_at_300_K_per_cm3": 1.1e+19, "valence_top_at": "Γ", "distance_to_the_next_valence_band_eV": 0.09}, "structure": {"cell": {"a": 4.283, "b": 16.691, "c": 7.419}, "sites": [["Ba", "4a", 0, 0.2057, 0], ["Sr", "4a", 0, 0.0317, 0.3166], ["Zn", "4a", 0, 0.4109, 0.167], ["P", "4a", 0, 0.1582, 0.594], ["P", "4a", 0, 0.4436, 0.5218]], "relaxed_in": "r²SCAN+rVV10", "starting_structure": "a calculated one, made by putting other elements into a structure from the Materials Project or the Crystallography Open Database and relaxing it with the learned potential PET-OMat"}, "ground_state": {"method": "r²SCAN+rVV10", "program": "dft", "energy_above_hull_meV_per_atom": 0, "magnetic_order": "none"}, "notes_on_the_results": {"notes": ["The remaining notes are on the crystal's structure and ground state.", "At its size, the gap in r²SCAN+rVV10 is typically 20 to 40% too narrow, by our tests, and can be under half the real one."]}, "run_times": {"this_property": ["r²SCAN+rVV10 single point with band energies, 6 runs (10 atoms, 120 k-points): from 10 s (bands at 51 k-points) to 19 s (bands at 320 k-points) on 16 vCPUs (AMD EPYC), summing to 96 s.", "BoltzTraP2, band interpolation and Boltzmann transport (10 atoms, 5 bands, 642 irreducible k-points): 20 s on 4 vCPUs (AMD EPYC).", "Together these used 27 vCPU-minutes."]}}